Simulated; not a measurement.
{"formula": "SrB2Se4", "space_group": "Cc", "property": "band gap under pressure", "method": {"name": "r²SCAN, from cells of slightly less and more volume with the shape and atoms relaxed, at 0 K", "program": "dft", "known_error": "In our tests of r²SCAN on nine mostly stiff crystals without moments, the gap's dE/d ln V was on average 1.0 eV from the measured one and its dE/dP 7 meV per GPa, though a soft crystal's error per GPa can be many times that."}, "notes": ["The remaining notes are on the crystal's structure and ground state.", "The gap in r²SCAN is typically 20 to 30% too narrow, by our tests."], "caution": "The crystal's structure or ground state is in some doubt; see the notes after the results.", "values": {"gap_slope_with_pressure_meV_per_GPa": -55.4, "gap_slope_with_log_volume_eV": 1.63, "least_direct_gap_slope_with_log_volume_eV": 1.82, "hydrostatic_bulk_modulus_GPa": 29.5}, "structure": {"cell": {"a": 6.882, "b": 16.039, "c": 6.402, "beta": 110.77}, "sites": [["Sr", "4a", 0, 0.1579, 0], ["B", "4a", 0.0813, 0.4809, 0.8848], ["B", "4a", 0.3051, 0.1376, 0.5591], ["Se", "4a", 0.0969, 0.2232, 0.4978], ["Se", "4a", 0.2732, 0.4929, 0.7064], ["Se", "4a", 0.3168, 0.0556, 0.7849], ["Se", "4a", 0.4714, 0.1403, 0.3676]], "relaxed_in": "r²SCAN", "starting_structure": "a calculated one from the Open Quantum Materials Database"}, "ground_state": {"method": "r²SCAN", "program": "dft", "energy_above_hull_meV_per_atom": 35, "band_gap_eV": 2.51, "magnetic_order": "none"}, "notes_on_the_results": {"notes": ["With 2% less and more volume (steps of 0.02 in ln V), and the shape and atoms relaxed, the pressure changes by +0.62 and −0.56 GPa, which is a bulk modulus of 29.5 GPa. Each 1% of volume changes a by 0.41%, b by 0.31% and c by 0.18%, and the angles too.", "The r²SCAN gap changes by −32 meV when squeezed and by +33 meV when stretched, so dE/d ln V is 1.63 eV and dE/dP is −55.4 meV per GPa.", "The least direct gap changes by −37 meV when squeezed and by +36 meV when stretched, so its dE/d ln V is 1.82 eV and its dE/dP is −61.6 meV per GPa.", "The remaining notes are on the crystal's structure and ground state.", "Another structure of this formula, one from our own calculations in space group Cccm, lies 26 meV per atom below the crystal."]}, "run_times": {"this_property": ["r²SCAN relaxation in a fixed cell, 9 runs (14 atoms, 120 k-points): from 16 s (3 steps) to 41 s (6 steps) on 16 vCPUs, summing to 4.5 min.", "r²SCAN single point with band energies, 3 runs (14 atoms, bands at 51 k-points): from 13 s to 14 s (both of those: 32 k-points) on 16 vCPUs (AMD EPYC), summing to 41 s.", "Together these used 83 vCPU-minutes."]}}